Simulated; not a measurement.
{"formula": "Sc2Mn4Fe3C3", "space_group": "C2/c", "property": "plasma frequency and Fermi velocity", "method": {"name": "r²SCAN", "program": "The DFT code and BoltzTraP2 26.3.1", "known_error": "In our tests on 28 metals, its plasma frequencies missed the measured ones by 13% in the median and were mostly too high, most of all in the magnets Fe and FeSn, at 1.7 and 2.6 times the measured."}, "notes": ["BoltzTraP2 interpolated the bands from 580 irreducible k-points. The sums over the Fermi surface are at 300 K, without spin–orbit coupling. The plasma frequency is Drude's, unscreened. All electrons are taken to have one mean free path λ, which isn't calculated. Correlations that make electrons heavier are left out.", "These are the figures of the magnetic order that is given, and can change much with that order.", "The remaining notes are on the crystal's structure and ground state.", "r²SCAN puts the magnetic metals Cr, Fe and Co too low in energy beside many of their compounds, so one that has been made can seem unstable, most of all where that element is among its competing phases.", "r²SCAN can give a metal moments that are too large, or that the real one lacks, and can choose the wrong order."], "structure": {"cell": {"a": 8.834, "b": 5.122, "c": 12.813, "beta": 103.8}, "sites": [["Sc", "8f", 0.04, 0.0814, 0.8791], ["Mn", "8f", 0.1094, 0.4053, 0.0772], ["Mn", "8f", 0.2293, 0.4215, 0.4229], ["Fe", "4e", 0, 0.4195, 0.25], ["Fe", "8f", 0.2476, 0.1611, 0.2513], ["C", "4c", 0.25, 0.25, 0], ["C", "8f", 0.0887, 0.2662, 0.5001]], "relaxed_in": "r²SCAN", "starting_structure": "a calculated one from the Open Quantum Materials Database"}, "values": {"plasma_frequency_eV": 1.32, "rms_fermi_velocity_1e5_m_per_s": 1.33, "resistivity_times_mean_free_path_1e-16_ohm_m2": 40.1, "lowest_plasma_frequency_eV": 1.1, "highest_plasma_frequency_eV": 1.47, "resistivity_times_mean_free_path_along_best_axis_1e-16_ohm_m2": 34.4, "resistivity_times_mean_free_path_along_worst_axis_1e-16_ohm_m2": 54.2}, "ground_state": {"method": "r²SCAN", "program": "dft", "energy_above_hull_meV_per_atom": 68, "magnetic_order": "antiferromagnetic"}, "notes_on_the_results": {"notes": ["The plasma frequency is 1.47 eV at 5° from the normal to the bc plane, 1.36 along b and 1.10 at 5° from c, with a root mean square of 1.32. On their own k-mesh, these sums have 0.44 states per eV and atom at the Fermi level.", "The resistivity times λ is 34.4 × 10⁻¹⁶ Ω m² at 3° from the normal to the bc plane, 36.7 along b and 54.2 at 3° from c, with a harmonic mean of 40.1."]}, "run_times": {"this_property": ["r²SCAN single point with band energies, 6 runs (24 atoms, 300 k-points, spin-polarised): from 3.4 min (bands at 213 k-points) to 8.3 min (bands at 320 k-points) on 16 vCPUs (Intel Xeon), summing to 34 min.", "BoltzTraP2, band interpolation and Boltzmann transport, 3 runs (24 atoms, 18 bands): from 6 s (86 irreducible k-points) to 7 s (580 irreducible k-points) on 4 vCPUs (AMD EPYC), summing to 20 s.", "Together these used 9.1 vCPU-hours."]}}